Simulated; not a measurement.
{"formula": "MgCoMn3O8", "space_group": "C2/m", "property": "orbital make-up of the electronic states", "method": {"name": "r²SCAN+U (U = 2.3 eV on Co and 1.7 eV on Mn), with Löwdin's projections of the states", "program": "our DFT code", "known_error": "In our tests on eleven compounds of Cr to Ni, VASP's U, which acts on other orbitals than our DFT code's, gave the d states 1 to 9 points more of the valence edge, in one made the lowest empty state another band's, and moved the d states' centre up by up to 0.4 eV and the anion's p down by up to 0.6 in the five where those were compared, while another choice of orbitals often changes a share by 10 to 60% of itself."}, "notes": ["Our DFT code projects the states on free atoms' orbitals, made orthogonal by Löwdin's method, and our own script averages over energy, so counts and shares are approximate.", "A shell's centre is the mean energy of the middle 80% of its filled states, over all its element's atoms, and its marks are the means around their 10% and 90% points. Its count includes its share of the bonds, so a formally empty shell has one too.", "What a shell has below the lowest energy that is counted, as in the 2s bands of N, O and F, is left out, so its count can be short.", "Energies are from the valence-band top, and states are counted down to −12 eV. A shell may have gaps between its marks, so its centre is a mean and needn't be a level. Weight in a distant band can pull a mark far out, and the centre too.", "The U lowers the filled states of the shell that it acts on and raises the empty ones, so these figures depend on its size.", "The shares of the highest filled and the lowest empty state are means over any states that are degenerate with them. Those within 0.3 eV can differ, since a flatter band nearby can outweigh that state.", "The rest of the states lies in shells that aren't named, such as most elements' outer s, or in no orbital, as between the atoms. Most metals' empty p shells aren't projected on, so their neighbours' counts and shares take in part of that weight.", "The remaining notes are on the crystal's structure and ground state.", "In our tests on oxides, the gap in r²SCAN with a U missed measured ones by 0.5 eV on average, and was about as often too wide as too narrow.", "r²SCAN+U can choose the wrong magnetic order, or give one to a crystal that really has none."], "caution": "The crystal's structure or ground state is in some doubt; see the notes after the results.", "values": {"filled_shells": {"Co 3d": {"electrons_per_atom": 7.2, "centre_eV": -2.76, "lower_mark_eV": -5.7, "upper_mark_eV": -1.2}, "Mn 3d": {"electrons_per_atom": 4.8, "centre_eV": -4.57, "lower_mark_eV": -6.8, "upper_mark_eV": -2.1}, "O 2p": {"electrons_per_atom": 5.0, "centre_eV": -3.93, "lower_mark_eV": -6.3, "upper_mark_eV": -1.6}}, "shares_within_0.3_eV_of_the_valence_band_top_percent": {"O 2p": 55, "Mn 3d": 35, "Co 3d": 6, "the rest": 4}, "shares_within_0.3_eV_of_the_conduction_band_bottom_percent": {"Mn 3d": 56, "O 2p": 35, "the rest": 8}, "shares_of_the_highest_filled_state_percent": {"O 2p": 58, "Mn 3d": 34, "Co 3d": 6, "the rest": 3}, "shares_of_the_lowest_empty_state_percent": {"Mn 3d": 57, "O 2p": 32, "the rest": 11}, "other_spins_edge_below_the_valence_band_top_eV": 1.02, "other_spins_edge_above_the_conduction_band_bottom_eV": 0.69, "top_and_bottom_have_opposite_spins": false}, "structure": {"cell": {"a": 10.119, "b": 5.644, "c": 5.808, "beta": 122.69}, "sites": [["Mg", "2a", 0, 0, 0], ["Co", "2c", 0, 0, 0.5], ["Mn", "2d", 0, 0.5, 0.5], ["Mn", "4f", 0.25, 0.25, 0.5], ["O", "4i", 0.2274, 0, 0.6966], ["O", "4i", 0.2415, 0, 0.2753], ["O", "8j", 0.0253, 0.2467, 0.2998]], "relaxed_in": "r²SCAN+U (U = 2.3 eV on Co and 1.7 eV on Mn)", "starting_structure": "a calculated one from the Materials Project"}, "ground_state": {"method": "r²SCAN+U", "program": "our DFT code", "energy_above_hull_meV_per_atom": 80, "magnetic_order": "ferromagnetic", "kind_of_order_is_decided_in_this_method": false}, "notes_on_the_results": {"notes": ["The remaining notes are on the crystal's structure and ground state.", "The magnetic order is undecided, since the lowest states are too close to rank with confidence.", "The gap depends on the order: in r²SCAN+U and on the same k-points, another state, with opposed spins and no net moment, has a gap that is 0.10 eV wider.", "The electrons with a U may settle in several states, and this is the lowest that a search found in this cell."]}, "run_times": {"this_property": ["Our DFT code, r²SCAN+U single point with density of states (13 atoms, 180 k-points, 2,028-point k-mesh for the density of states, spin-polarised): 73 s on 16 vCPUs (AMD EPYC)."]}}